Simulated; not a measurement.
{"formula": "RbCoIrS3", "space_group": "P2_1/m", "property": "Mössbauer parameters", "of": {"nucleus": "193Ir"}, "method": {"name": "r²SCAN", "program": "dft", "known_error": "These runs use the DFT code's usual PAW data, as the ground state did."}, "notes": ["The hyperfine field rests on the calculated magnetic order, leaves out its orbital and dipolar parts, which can be as large, and isn't given as a value. It has hardly been tested at this nucleus, and may be several times off.", "Spin–orbit coupling is left out, which can move the gradients at and beside Ir. In our tests it moved some heavy elements' by next to nothing, and Bi's in Bi₂Se₃ by over half.", "The gradients are those of the magnetic state, whose order, uneven filling of the orbitals or slight distortion can give a site a gradient or an asymmetry that the structure's symmetry forbids.", "Where the asymmetry is near 1, the signs and Vzz's axis say little.", "The remaining notes are on the crystal's structure and ground state.", "r²SCAN's large moments can open a gap in a chalcogenide or pnictide of Fe, Co or Ni that is really a metal, as FeSe is, though a real gap may also be over twice as wide.", "r²SCAN can choose the wrong magnetic order, or give one to a crystal that really has none."], "caution": "The crystal's structure or ground state is in some doubt; see the notes after the results.", "values": {"sites": {"Ir": {"isomer_shift_mm_per_s": -0.84, "quadrupole_splitting_mm_per_s": 0.74, "Vzz_1e21_V_per_m2": 4.22, "asymmetry": 0.91, "Vzz_axis": "at 36° to its shortest bond (to S)", "contact_hyperfine_field_T": null}}}, "structure": {"cell": {"a": 8.271, "b": 3.659, "c": 9.37, "beta": 115.45}, "sites": [["Rb", "2e", 0.2399, 0.25, 0.2581], ["Co", "2e", 0.0854, 0.25, 0.6017], ["Ir", "2e", 0.6739, 0.25, 0.1537], ["S", "2e", 0.1341, 0.25, 0.8553], ["S", "2e", 0.523, 0.25, 0.8743], ["S", "2e", 0.7761, 0.25, 0.4417]], "relaxed_in": "r²SCAN", "starting_structure": "a calculated one from the Alexandria database"}, "ground_state": {"method": "r²SCAN", "program": "dft", "energy_above_hull_meV_per_atom": 20, "magnetic_order": "antiferromagnetic"}, "notes_on_the_results": {"notes": ["The parameters are for atoms at rest. Velocities are for the γ ray of 73 keV. The splitting has the sign of eQVzz, for the ground level's tabulated quadrupole moment Q of +751 mb (Stone, IAEA, INDC(NDS)-0833, 2021).", "At Ir the calculation gives a contact hyperfine field of size 0.6 T.", "By Löwdin's projections in the DFT code, Ir's d orbitals hold 7.83 electrons, and dxy + dx²−y² − (dxz + dyz)/2 − dz² is 0.00, with z along the axis of Vzz. These counts move charge from anions to cations, so they compare only between sites with like neighbours, and to about 0.03 electron. A positive imbalance makes Vzz more positive, but uneven p orbitals, which aren't counted, often outweigh it.", "The isomer shift is against Ir metal, from the density at the nucleus by a straight line that is fitted to the measured shifts of 7 sites. So few sites make the known error itself unsure, and five of them are complex ions, which we calculated in salts of our own choice.", "The remaining notes are on the crystal's structure and ground state.", "In its magnetic order, a distortion strains the crystal by up to 0.9% and shifts atoms by up to 0.07 Å, which is averaged out in the structure that is given."]}, "run_times": {"this_property": ["r²SCAN single point with electric field gradients (24 atoms, 96 k-points, spin-polarised): 2.1 min on 16 vCPUs (Intel Xeon).", "r²SCAN single point (24 atoms, 96 k-points, spin-polarised): 2.4 min on 16 vCPUs (Intel Xeon).", "Together these used 72 vCPU-minutes."]}}